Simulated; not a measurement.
{"material": "amorphous SiO₂/largely crystalline HfO₂ with an oxide layer of 75% Sn and 25% Mg", "family": "dipole layers between amorphous silica and largely crystalline hafnia", "design": {"dopant": "Sn", "codopant": "Mg", "share": 25}, "added_cations_1e14_per_cm2": {"Mg": 1.81, "Sn": 5.44}, "method": "Learned potentials made this structure. NEP89 quenched the two films, and PET-MAD relaxed them, and then, with every mass set to 25 u, melted the middle of the stack at 5000 K, held it at 3200 K for 4.5 ps, cooled it to 1400 K in 9 ps and then to 100 K, and relaxed it. r²SCAN at 500 eV (PAW, Γ point, dipole correction) then relaxed it for up to 12 steps, towards 0.12 eV/Å. Atoms tagged 0 stayed where the potentials put them, and those tagged 2 moved as one body. The undoped stacks' and crystalline oxides' values were calculated beforehand in the DFT code, with the same PAW files. A threshold shift is the vacuum step of a blank, which is the same stack with a layer of HfO₂, less this stack's.", "check_against_measurements": "This method missed its check: for six elements, differences between mean shifts were 0.32 V off, where 0.25 was allowed and predicting no change gives 0.44. That supports a large change's direction, and not its size. The other quantities are unchecked. No measured shift was compared for Sn.", "limits": "There is no silicon channel, gate metal or fixed charge, and the layer was put at the interface by hand. The potentials have no explicit long-range electrostatics. PET-MAD's energies favour large dipoles more than r²SCAN's do, so it probably exaggerates differences between layers. The slab's free faces can set its gap. The melt's height is fixed by an assumed volume for each oxide, which the added thickness mostly repeats.", "note": "This is one small glass. Its step scatters from glass to glass by 0.6 to 1.2 V, depending on the layer, so only the mean of many is a prediction. A state's shares are as the DFT code divides it among the atoms, and another division would give other shares.", "zero_of_the_shifts": "The blank only adds HfO₂ to HfO₂, which should shift nothing, yet its vacuum step lies 0.26 ± 0.05 V from that of the stack with no layer, for an unknown cause. So the zero of these shifts is unsure by about that much, and those from the blank were mostly more negative than the measured ones. This layer's mean shift is negative from the blank and positive from the stack with no layer, so the calculation doesn't show which way it moves a threshold.", "threshold_shift_of_all_cells_V": {"mean": -0.098, "standard_error": 0.077, "cells": 116, "mean_from_the_stack_with_no_layer": 0.179}, "r2SCAN": {"vacuum_step_hafnia_less_silica_eV": -1.058, "slab_gap_eV": 3.293, "highest_filled_state_shares": {"O": 0.95, "Si": 0.0, "Hf": 0.04, "Sn": 0.0, "Mg": 0.0}, "lowest_empty_state_shares": {"O": 0.6, "Si": 0.04, "Hf": 0.04, "Sn": 0.32, "Mg": 0.01}, "threshold_shift_V": -0.232, "largest_force_left_eV_per_angstrom": 0.106, "dopants": {"Mg": {"effective_coordination_number": 4.82, "oxygen_bond_angstrom": 2.11, "share_of_its_oxygens_on_Si": 0.2, "share_of_its_oxygens_on_Hf": 0.7}, "Sn": {"effective_coordination_number": 4.93, "oxygen_bond_angstrom": 2.011, "share_of_its_oxygens_on_Si": 0.35, "share_of_its_oxygens_on_Hf": 0.61}}, "Si_O_Si_bridges": 42, "oxygens_on_one_Si": 12, "O_O_bonds": 0}, "structure_from_the_learned_potentials": {"cell_angstrom": [10.5, 10.5, 29.0], "elements": "O Si O Si O O O Si Si Si Si O O O O O O O Si O O O O O O O O Si Si O O O Si Si Si Si O O O O O Si O Si Si O O Si O O O Si Si Si O O Si O O O O O O O O O O Si Si O O Si O O O Hf Hf O O O O Hf Hf O O Hf O O O Hf Hf O Hf O O O O O O Hf Hf Hf O Hf Hf O O O O O O O O O Hf Hf Hf O O O O Hf Hf O O O Hf O O Hf O Hf Hf O Hf O O O O Hf O O O O O Sn Sn Mg O Sn O O Sn O O Sn Mg Sn O O O O O O O O", "tags": "0001110010001000011100110010001011000011000011100001111111001111101111101221112211222212211111211122221112111111111222212222221111212121221222221111111111111111111111", "positions_angstrom": [[5.39, 8.342, 5.773], [2.246, 3.444, 5.856], [2.34, 6.485, 7.84], [2.647, 9.275, 11.032], [8.819, 4.885, 10.594], [7.178, 8.237, 12.252], [1.194, 2.421, 5.139], [0.856, 8.887, 6.355], [7.344, 4.618, 9.973], [4.861, 2.137, 6.471], [2.404, 6.354, 6.211], [0.125, 1.775, 7.464], [9.81, 8.967, 10.038], [1.341, 10.381, 5.917], [5.27, 7.155, 8.088], [6.27, 3.005, 6.483], [5.158, 4.375, 8.331], [2.177, 6.706, 12.781], [2.807, 1.566, 10.745], [4.274, 9.024, 14.729], [3.773, 2.955, 5.564], [7.704, 4.504, 8.367], [9.194, 9.752, 12.467], [7.378, 5.788, 14.175], [3.962, 6.274, 5.843], [1.108, 8.76, 7.952], [2.505, 7.997, 10.06], [6.443, 4.4, 7.336], [5.823, 9.786, 6.386], [7.312, 9.922, 5.797], [7.592, 10.226, 10.383], [1.628, 7.661, 5.616], [1.972, 3.74, 18.892], [6.505, 0.551, 14.289], [0.986, 2.712, 8.444], [5.941, 8.342, 8.944], [6.418, 5.698, 6.344], [5.719, 9.681, 8.015], [3.247, 0.055, 10.258], [10.232, 7.388, 12.178], [4.353, 1.982, 8.022], [0.433, 1.247, 5.96], [5.031, 0.62, 5.913], [8.786, 10.09, 6.35], [10.259, 8.879, 11.598], [5.382, 8.246, 10.451], [3.503, 9.115, 12.423], [1.553, 7.498, 8.854], [9.752, 8.802, 6.087], [9.444, 0.815, 5.498], [1.853, 4.984, 5.521], [0.689, 6.127, 12.667], [10.362, 5.123, 10.097], [6.06, 7.179, 11.516], [1.181, 9.603, 11.667], [2.616, 1.437, 12.367], [7.661, 9.817, 11.941], [3.928, 2.711, 10.439], [0.121, 3.906, 9.091], [8.699, 10.322, 7.965], [7.566, 8.113, 8.935], [6.552, 5.907, 10.64], [6.857, 9.586, 14.889], [0.308, 6.55, 9.395], [1.556, 1.921, 9.758], [2.088, 3.343, 7.455], [0.722, 5.036, 11.462], [8.475, 9.416, 9.265], [4.967, 3.018, 9.246], [6.398, 3.247, 10.136], [6.901, 0.482, 12.727], [5.295, 6.881, 6.486], [1.312, 9.846, 17.933], [7.747, 0.556, 23.857], [7.419, 9.306, 22.044], [5.221, 5.96, 19.628], [0.464, 9.105, 16.214], [9.703, 8.767, 17.703], [10.188, 0.561, 23.806], [4.89, 9.312, 21.848], [6.021, 2.678, 18.034], [5.155, 2.349, 16.224], [1.056, 4.056, 22.333], [2.496, 4.054, 23.859], [4.937, 7.56, 23.806], [8.892, 5.806, 23.433], [1.018, 4.063, 20.245], [7.747, 4.056, 23.861], [2.169, 2.306, 22.045], [10.034, 2.086, 19.653], [8.258, 7.34, 17.598], [3.746, 0.484, 19.33], [7.58, 4.065, 18.531], [6.249, 0.579, 20.249], [2.497, 0.555, 23.859], [3.887, 8.7, 17.592], [0.141, 5.556, 14.024], [0.845, 0.564, 20.276], [7.419, 2.307, 22.045], [3.641, 5.805, 23.434], [3.642, 9.304, 23.432], [6.306, 4.057, 22.334], [7.044, 6.024, 18.723], [10.404, 5.736, 19.671], [0.004, 9.305, 19.553], [2.169, 9.306, 22.044], [4.995, 0.352, 16.765], [5.971, 7.834, 20.231], [6.948, 9.079, 17.891], [9.157, 7.311, 15.652], [1.657, 7.531, 16.21], [6.095, 4.027, 20.16], [9.488, 5.756, 17.95], [4.75, 5.537, 17.638], [4.916, 2.129, 19.702], [1.055, 0.556, 22.333], [8.893, 2.306, 23.434], [10.188, 4.061, 23.803], [10.142, 2.313, 21.849], [0.844, 7.505, 20.143], [7.747, 7.556, 23.858], [1.056, 7.556, 22.331], [8.892, 9.306, 23.433], [2.496, 7.554, 23.857], [10.14, 9.315, 21.847], [10.14, 5.815, 21.847], [7.388, 9.433, 19.763], [8.955, 0.232, 19.618], [9.043, 3.978, 19.9], [3.041, 6.717, 17.425], [2.169, 5.804, 22.044], [3.02, 0.35, 17.441], [6.306, 7.556, 22.333], [1.078, 2.488, 18.36], [6.306, 0.555, 22.332], [2.113, 10.451, 15.422], [7.419, 5.805, 22.047], [10.188, 7.561, 23.803], [8.755, 7.931, 19.732], [3.642, 2.305, 23.434], [4.891, 2.312, 21.85], [4.937, 4.06, 23.805], [4.937, 0.557, 23.805], [4.89, 5.814, 21.849], [4.961, 1.136, 14.288], [9.047, 1.829, 16.055], [9.067, 5.234, 15.146], [4.122, 8.948, 19.889], [4.013, 6.435, 15.464], [3.256, 0.169, 13.812], [3.464, 3.5, 19.42], [8.796, 2.354, 17.946], [3.642, 7.4, 13.782], [3.327, 2.231, 16.896], [7.16, 1.679, 15.274], [5.846, 5.478, 15.662], [7.654, 7.774, 14.364], [5.509, 8.994, 16.414], [3.538, 7.037, 19.435], [5.137, 6.705, 12.715], [5.056, 3.849, 15.005], [7.53, 4.585, 16.515], [6.57, 7.305, 16.156], [9.777, 0.13, 15.556], [9.791, 3.404, 15.249], [1.722, 5.22, 18.213]]}, "structure_after_r2SCAN": {"cell_angstrom": [10.5, 10.5, 29.0], "elements": "O Si O Si O O O Si Si Si Si O O O O O O O Si O O O O O O O O Si Si O O O Si Si Si Si O O O O O Si O Si Si O O Si O O O Si Si Si O O Si O O O O O O O O O O Si Si O O Si O O O Hf Hf O O O O Hf Hf O O Hf O O O Hf Hf O Hf O O O O O O Hf Hf Hf O Hf Hf O O O O O O O O O Hf Hf Hf O O O O Hf Hf O O O Hf O O Hf O Hf Hf O Hf O O O O Hf O O O O O Sn Sn Mg O Sn O O Sn O O Sn Mg Sn O O O O O O O O", "tags": "0001110010001000011100110010001011000011000011100001111111001111101111101221112211222212211111211122221112111111111222212222221111212121221222221111111111111111111111", "positions_angstrom": [[5.39, 8.342, 5.773], [2.246, 3.444, 5.856], [2.34, 6.485, 7.84], [2.622, 9.298, 11.03], [8.818, 4.886, 10.587], [7.143, 8.278, 12.234], [1.194, 2.421, 5.139], [0.856, 8.887, 6.355], [7.339, 4.626, 9.976], [4.861, 2.137, 6.471], [2.404, 6.354, 6.211], [0.125, 1.775, 7.464], [9.801, 8.984, 10.029], [1.341, 10.381, 5.917], [5.27, 7.155, 8.088], [6.27, 3.005, 6.483], [5.158, 4.375, 8.331], [2.131, 6.815, 12.762], [2.796, 1.583, 10.739], [4.266, 9.088, 14.714], [3.773, 2.955, 5.564], [7.704, 4.504, 8.367], [9.167, 9.779, 12.452], [7.362, 5.874, 14.112], [3.962, 6.274, 5.843], [1.108, 8.76, 7.952], [2.49, 8.014, 10.062], [6.443, 4.4, 7.336], [5.823, 9.786, 6.386], [7.312, 9.922, 5.797], [7.571, 10.242, 10.358], [1.628, 7.661, 5.616], [1.987, 3.849, 18.839], [6.497, 0.63, 14.24], [0.986, 2.712, 8.444], [5.941, 8.342, 8.944], [6.418, 5.698, 6.344], [5.719, 9.681, 8.015], [3.223, 0.07, 10.247], [10.183, 7.407, 12.16], [4.353, 1.982, 8.022], [0.433, 1.247, 5.96], [5.031, 0.62, 5.913], [8.786, 10.09, 6.35], [10.23, 8.902, 11.589], [5.367, 8.252, 10.44], [3.49, 9.16, 12.411], [1.553, 7.498, 8.854], [9.752, 8.802, 6.087], [9.444, 0.815, 5.498], [1.853, 4.984, 5.521], [0.671, 6.171, 12.651], [10.36, 5.13, 10.089], [6.039, 7.193, 11.516], [1.158, 9.614, 11.676], [2.614, 1.462, 12.358], [7.637, 9.853, 11.918], [3.917, 2.723, 10.423], [0.121, 3.906, 9.091], [8.699, 10.322, 7.965], [7.564, 8.112, 8.933], [6.546, 5.916, 10.649], [6.838, 9.665, 14.841], [0.301, 6.556, 9.381], [1.545, 1.932, 9.759], [2.088, 3.343, 7.455], [0.723, 5.07, 11.455], [8.462, 9.422, 9.261], [4.968, 3.017, 9.245], [6.398, 3.249, 10.128], [6.894, 0.545, 12.679], [5.295, 6.881, 6.486], [1.321, 9.946, 17.882], [7.747, 0.649, 23.802], [7.419, 9.399, 21.988], [5.229, 6.048, 19.581], [0.493, 9.188, 16.172], [9.76, 8.779, 17.659], [10.188, 0.654, 23.751], [4.89, 9.406, 21.792], [6.036, 2.783, 17.978], [5.162, 2.447, 16.179], [1.057, 4.149, 22.277], [2.496, 4.148, 23.804], [4.938, 7.654, 23.75], [8.893, 5.899, 23.377], [1.033, 4.168, 20.186], [7.747, 4.149, 23.806], [2.17, 2.399, 21.989], [10.058, 2.168, 19.6], [8.258, 7.411, 17.544], [3.751, 0.605, 19.281], [7.608, 4.168, 18.487], [6.257, 0.672, 20.186], [2.497, 0.648, 23.803], [3.897, 8.805, 17.568], [0.145, 5.599, 14.014], [0.855, 0.659, 20.216], [7.419, 2.4, 21.99], [3.642, 5.898, 23.378], [3.642, 9.398, 23.377], [6.307, 4.151, 22.278], [7.051, 6.114, 18.687], [10.396, 5.833, 19.627], [0.023, 9.389, 19.499], [2.169, 9.399, 21.989], [4.999, 0.454, 16.72], [5.975, 7.932, 20.167], [6.981, 9.168, 17.836], [9.147, 7.362, 15.603], [1.721, 7.644, 16.104], [6.116, 4.115, 20.107], [9.472, 5.804, 17.912], [4.756, 5.623, 17.587], [4.941, 2.236, 19.654], [1.056, 0.649, 22.278], [8.893, 2.4, 23.379], [10.188, 4.154, 23.747], [10.142, 2.406, 21.793], [0.854, 7.594, 20.088], [7.748, 7.649, 23.803], [1.057, 7.649, 22.275], [8.892, 9.399, 23.378], [2.497, 7.648, 23.801], [10.141, 9.408, 21.791], [10.141, 5.908, 21.792], [7.405, 9.528, 19.713], [8.974, 0.318, 19.532], [9.057, 4.059, 19.862], [3.055, 6.801, 17.374], [2.169, 5.898, 21.989], [3.023, 0.466, 17.416], [6.307, 7.649, 22.277], [1.106, 2.585, 18.312], [6.306, 0.649, 22.277], [2.105, 10.547, 15.381], [7.42, 5.898, 21.991], [10.188, 7.654, 23.748], [8.755, 8.015, 19.678], [3.642, 2.398, 23.379], [4.892, 2.405, 21.795], [4.937, 4.153, 23.75], [4.938, 0.651, 23.749], [4.891, 5.908, 21.793], [4.954, 1.208, 14.23], [9.048, 1.898, 15.993], [9.037, 5.303, 15.089], [4.143, 9.036, 19.83], [4.003, 6.473, 15.425], [3.268, 0.224, 13.797], [3.48, 3.62, 19.37], [8.826, 2.456, 17.875], [3.598, 7.465, 13.786], [3.333, 2.338, 16.829], [7.16, 1.748, 15.225], [5.844, 5.561, 15.604], [7.642, 7.851, 14.333], [5.514, 9.092, 16.392], [3.543, 7.112, 19.381], [5.08, 6.753, 12.7], [5.1, 3.922, 14.934], [7.534, 4.707, 16.469], [6.55, 7.396, 16.113], [9.761, 0.189, 15.528], [9.706, 3.449, 15.093], [1.729, 5.318, 18.143]]}, "run_times": ["melt and quench of 2 cells with the learned potential PET-MAD, 64 runs (166 atoms): 2,126 to 6,181 s each on 4 vCPUs (AMD EPYC, Intel Xeon).", "r²SCAN relaxation, 127 runs (166 atoms): 137 to 1,280 s each on 16 vCPUs (AMD EPYC, Intel Xeon).", "HSE06 single point, 4 runs (166 atoms): 487 to 764 s each on 16 vCPUs (AMD EPYC, Intel Xeon)."]}